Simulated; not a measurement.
{"formula": "LaPdBi", "space_group": "F-43m", "property": "point defect", "of": {"defect": "C on Bi's site"}, "method": {"name": "r²SCAN+rVV10 supercell at one k-point, searched from several starting structures in PBEsol, corrected for its size, and set against HSE06's band edges", "program": "VASP 6.6.1, with our DFT code for the band edges and the permittivity, and pydefect 0.10.1 for the correction", "known_error": "Twenty-four acceptors' levels were 0.26 eV from measured ones on average, and mostly too deep; formation energies were 0.5 eV off for Schottky and Frenkel pairs, nearly all in halides, and a like calculation of neutral oxygen vacancies was 0.8 eV off."}, "notes": ["Charges from +1 to −1 were calculated, in a supercell of 48 atoms whose images lie 11.9 Å apart. There, at one mean-value k-point, away from Γ, VASP relaxed ten defect structures with PBEsol, and then, with r²SCAN+rVV10, the best at each charge that the defect held. A relaxation stops, often at its first step in the second functional, once it is predicted to gain under 4 meV more in the first or 8 meV in the second, and that gain is counted. One that runs out of steps may have up to 50 meV left. The size correction (after Kumagai and Oba) uses a static permittivity of 21.", "Only the nearest neighbours are listed, so longer bonds may be left out.", "The remaining notes are on the crystal's structure and ground state.", "The ground state's two gaps alone don't show whether spin–orbit coupling has inverted the bands.", "Without spin–orbit coupling, the gap in r²SCAN+rVV10 of a compound of Pb, Bi or Po can be far wider than the real one, as it is in PbTe and Bi₂Te₃.", "With spin–orbit coupling a gap in r²SCAN+rVV10 is usually too narrow, unless the bands are inverted, so it needn't be nearer the real one than the gap without."], "structure": {"cell": {"a": 6.888}, "sites": [["La", "4a", 0, 0, 0], ["Pd", "4c", 0.25, 0.25, 0.25], ["Bi", "4b", 0.5, 0.5, 0.5]], "relaxed_in": "r²SCAN+rVV10", "starting_structure": "a calculated one from the Materials Project"}, "values": {"host_band_gap_eV": 0.48, "stable_charges": [0, -1], "transition_levels": [{"charges": "0/-1", "above_valence_band_eV": 0.01, "below_conduction_band_eV": 0.47, "kind": "shallow acceptor"}], "formation_energy_with_fermi_level_at_valence_band_top_eV": {"+1": 4.8, "0": 4.53, "-1": 4.54}, "formation_energy_with_fermi_level_in_mid_gap_eV": 4.3, "growth_for_these_energies": {"favours_the_defect": "most", "chemical_potentials_from_elements_at_0_K_eV": {"C": 0.0, "Bi": -1.35}, "in_equilibrium_with": ["elemental C", "solid LaBi from the Materials Project", "solid LaPd₃ from the Materials Project"]}}, "ground_state": {"method": "r²SCAN+rVV10", "program": "our DFT code", "energy_above_hull_meV_per_atom": 0, "magnetic_order": "none"}, "notes_on_the_results": {"notes": ["Aligned by the mean electrostatic potential, HSE06's valence-band top lies 0.10 eV below r²SCAN+rVV10's, and its conduction-band bottom 0.02 eV above r²SCAN+rVV10's, whose gap is 0.36 eV with the supercell's settings. These values leave out spin–orbit coupling, which narrows the ground state's gap by 0.19 eV. Unless it is said below, a deep level stays put while those edges move, so its depth changes by that edge's shift.", "The level (0/−1) is shallow: no deeper state of its hole was found by a search that began in PBEsol, and a hydrogen-like model with a calculated band mass of 0.29 free-electron masses binds it by under 0.01 eV. No positive state was found to be stable in the gap (though the crossing (+1/−1) lies only 0.13 eV inside the valence band).", "At a charge of −1, it has 3 La at 2.56 to 2.60 Å and 3 Pd at 3.01 to 3.15 Å, where Bi had 4 Pd at 2.98 Å and 6 La at 3.44 Å (of which 3 La are now 3.94 to 4.00 Å away and 1 Pd is now 4.19 Å away), and lies 0.9 Å off the site.", "At a charge of +1 it or the atoms near it can rearrange, but the best such structure that was found misses being stable by 0.27 eV where it comes nearest: it has 3 Pd at 2.14 to 2.17 Å and 3 La at 3.01 to 3.10 Å, where Bi had 4 Pd at 2.98 Å and 6 La at 3.44 Å (of which 3 La are now 3.83 to 3.96 Å away and 1 Pd is now 4.07 Å away), and lies 0.8 Å off the site, and 3 Pd atoms have moved 0.6 to 0.8 Å towards the defect's site.", "Much of the conduction-band bottom lies on La, whose 4f levels r²SCAN+rVV10 misplaces, so the defect's levels are less sure than usual. This method can miss carriers that trap themselves on low-spin Co in its oxides, so it may miss one on Pd here, and a shallow level may in truth be deep."]}, "run_times": {"this_property": ["Our DFT code, r²SCAN single point, 2 runs (3 atoms): 5 s (5×5×5 k-mesh) and 5 s (8×8×8 k-mesh) on 4 vCPUs (AMD EPYC).", "Our DFT code, r²SCAN single point with band energies, 2 runs (3 atoms, 7×7×7 k-mesh): 4 s (bands at 8 k-points) and 7 s (bands at 69 k-points) on 4 vCPUs (AMD EPYC).", "Our DFT code, HSE06 single point with band energies (3 atoms, 6×6×6 k-mesh, bands at 1 k-point): 10 s on 16 vCPUs (AMD EPYC).", "Our DFT code, r²SCAN single point with band energies (3 atoms, 6×6×6 k-mesh, bands at 4 k-points): 3 s on 4 vCPUs (Intel Xeon).", "Our DFT code, r²SCAN DFPT Γ-point phonons, permittivity and Born charges with their ground state (3 atoms, 8×8×8 k-mesh, 12×12×12 k-mesh for the density and further k-points of its own for the field's response): 52 s on 4 vCPUs (Intel Xeon).", "pydefect, finite-size charge corrections, 8 runs: 2 to 3 s each on 4 vCPUs (AMD EPYC), summing to 19 s.", "Its runs, timed or not, include those on the perfect crystal, and any on an element, but not those behind its hull of competing phases."]}}